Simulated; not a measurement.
{"formula": "Y6InAl2", "space_group": "Immm", "property": "relaxed structure and formation energy", "method": {"name": "r²SCAN", "program": "dft", "known_error": "On alloys and other crystals with few anions or none in our tests, it missed measured formation enthalpies by 0.05 eV per atom and volumes by 1.5% on average. Its competing phases and elements may have used any of our builds. Put on one zero, their energies agreed within 0.13 meV per atom in nine of ten, but about one magnetic run in fifty ended in another state."}, "notes": ["A learned potential took the relaxation's first steps, and DFT finished it. No distortion of lower symmetry was looked for, except any that an order of spins or orbitals brings, so the crystal may be unstable against one.", "The hull is built from a list of measured and predicted phases of these elements, in the same method. Most of those were relaxed by a learned potential and then loosely by DFT, which in a few left the potential's cell as it was.", "In our tests the cohesive energies of 22 transition metals missed by 0.4 eV per atom on average, and a compound carries its elements' errors in proportion.", "The states at the Fermi level are averaged over about 0.1 eV.", "A label such as Y1 counts that element's sites, in the structure's order.", "The formation energy is relative to hcp Y (ferromagnetic in r²SCAN, unlike the real metal; the moments lower that metal by about 40 meV per Y atom), tetragonal In and fcc Al.", "Our list of phases has no other structure of this formula, so none was compared."], "structure": {"cell": {"a": 9.725, "b": 9.85, "c": 10.724}, "sites": [["Y", "8l", 0, 0.295, 0.3205], ["Y", "8m", 0.2003, 0, 0.2422], ["Y", "8n", 0.1825, 0.2747, 0], ["In", "2a", 0, 0, 0], ["In", "2c", 0.5, 0.5, 0], ["Al", "4e", 0.3567, 0, 0], ["Al", "4j", 0.5, 0, 0.3796]], "relaxed_in": "r²SCAN", "before_relaxation": {"source": "a calculated one from the Alexandria database", "space_group": "Immm", "cell": {"a": 9.705, "b": 9.832, "c": 10.714}, "sites": [["Y", "8l", 0, 0.2933, 0.3205], ["Y", "8m", 0.2011, 0, 0.2425], ["Y", "8n", 0.1843, 0.2754, 0], ["In", "2a", 0, 0, 0], ["In", "2c", 0.5, 0.5, 0], ["Al", "4e", 0.3565, 0, 0], ["Al", "4j", 0.5, 0, 0.379]]}}, "values": {"formation_energy_eV_per_atom": -0.39, "energy_above_hull_meV_per_atom": 11, "cohesive_energy_eV_per_atom": 4.2, "band_gap_eV": 0.0, "states_at_fermi_level_per_eV_per_atom": 0.58, "unenhanced_sommerfeld_coefficient_mJ_per_K2_per_mol_of_atoms": 1.37, "density_g_per_cm3": 4.54, "volume_Å3_per_atom": 28.53, "magnetic_order": "none", "dimensions_of_bonding": 3, "is_polar": false, "nearest_neighbours_Å": {"Al–Al": 2.58, "Y–Al": 2.95, "Y–In": 3.24}, "neighbours": {"Y1": "3 Al (1 at 2.95 and 2 at 3.12 Å), 1 In at 3.49 Å and 9 Y at 3.60 to 3.87 Å", "Y2": "2 Al at 3.01 and 3.27 Å, 2 In at 3.25 and 3.38 Å and 9 Y at 3.60 to 3.90 Å", "Y3": "3 Al (2 at 3.12 and 1 at 3.19 Å), 2 In at 3.24 and 3.80 Å and 9 Y at 3.55 to 3.87 Å", "In1": "8 Y (4 at 3.24 and 4 at 3.25 Å) and 2 Al at 3.47 Å", "In2": "12 Y (4 at 3.38, 4 at 3.49 and 4 at 3.80 Å) [icosahedron]", "Al1": "1 Al at 2.79 Å, 8 Y (2 at 3.01, 4 at 3.12 and 2 at 3.19 Å) and 1 In at 3.47 Å", "Al2": "1 Al at 2.58 Å and 8 Y (2 at 2.95, 4 at 3.12 and 2 at 3.27 Å)"}, "lowest_mixture_of_other_formulas": [{"formula": "Y5InAl2", "space_group": "I4/mcm", "share_of_atoms": 0.889, "formation_energy_eV_per_atom": -0.451, "structure_is_from": "Alexandria"}, {"formula": "Y", "share_of_atoms": 0.111}], "energy_above_that_mixture_meV_per_atom": 11}, "notes_on_the_results": {"notes": ["The relaxed crystal is itself among the listed phases, one from Alexandria.", "No lower state came from starting with parallel or opposed spins."]}, "run_times": {"relaxation_and_ground_state": ["The learned potential PET-MAD, first guess at the structure, which DFT may not use (18 atoms): 13 s on 4 vCPUs (AMD EPYC).", "r²SCAN single point, 2 runs (18 atoms): 21 s (96 k-points, light settings) and 60 s (3×3×3 k-mesh, spin-polarised) on 4 vCPUs (AMD EPYC).", "r²SCAN single point, 10 runs: from 13 s (18 atoms, 192 k-points) to 54 s (18 atoms, 96 k-points, spin-polarised, light settings) on 16 vCPUs (AMD EPYC), summing to 4.2 min.", "r²SCAN relaxation (18 atoms, 72 k-points, 6 steps): 17 s on 16 vCPUs (AMD EPYC).", "r²SCAN single point with band energies (18 atoms, 96 k-points, bands at 90 k-points): 24 s on 16 vCPUs (AMD EPYC).", "Together these used 85 vCPU-minutes."]}}